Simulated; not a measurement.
{"formula": "Rb3MgCd2F9", "space_group": "P-3m1", "property": "refractive index and optical absorption", "method": {"name": "r²SCAN by independent particles, moved to HSE06's gap, without excitons, local fields, phonons or spin–orbit coupling", "program": "dft", "known_error": "In our tests on 54 crystals with direct gaps over 1.2 eV, it missed the refractive index measured below the gap by 3% on average, while Abbe numbers were about a quarter too high, and absorption near the edge was often only half the measured."}, "notes": ["The onsets rest on HSE06's gap, which is too narrow in such halides, and leave out excitons, which lower a real edge and so take back part of that error. In our tests on five, that gap lay from 1.5 eV under the measured edge of absorption to 0.3 above it.", "The remaining notes are on the crystal's structure and ground state.", "The gap of a halide in r²SCAN is typically 25 to 35% too narrow, by our tests."], "values": {"refractive_index_at_long_wavelengths": 1.49, "electronic_permittivity": 2.21, "refractive_index_at_589_nm": 1.5, "birefringence_at_long_wavelengths": 0.001, "birefringence_at_589_nm": 0.001, "abbe_number": 88, "onset_of_direct_absorption_at_1_per_μm_eV": 7.16, "onset_above_band_gap_eV": 0.76, "onset_of_direct_absorption_at_10_per_μm_eV": 7.73, "direct_absorption_at_589_nm_per_μm": 0, "efficiency_of_an_ideal_solar_cell_0.5_μm_thick_by_direct_absorption_percent": 0.0}, "structure": {"cell": {"a": 6.053, "c": 7.436}, "sites": [["Rb", "1a", 0, 0, 0], ["Rb", "2d", "1/3", "2/3", 0.3301], ["Mg", "1b", 0, 0, 0.5], ["Cd", "2d", "1/3", "2/3", 0.8179], ["F", "3e", 0.5, 0, 0], ["F", "6i", 0.1564, 0.8436, 0.6537]], "relaxed_in": "r²SCAN", "starting_structure": "a calculated one from the Alexandria database"}, "ground_state": {"method": "r²SCAN", "program": "dft", "energy_above_hull_meV_per_atom": 1, "magnetic_order": "none"}, "notes_on_the_results": {"notes": ["Every transition is moved up by 1.32 eV, which makes the least direct gap 6.48 eV, as in HSE06. The band gap in HSE06 is 6.40 eV, and without phonons nothing is absorbed between the two.", "The transition across r²SCAN's least direct gap, at Γ, is weak: its Kane energy 2|p|²/m is 0.06 eV, as a mean over polarisations (0.09 across c and 0.00 along c). That is summed over the 2 transitions within about 0.03 eV of the lowest. The first transition at that point whose mean Kane energy is 1 eV or more lies 0.93 eV higher.", "Direct absorption that is under 1 per μm, but can still matter in a thick piece, begins at the least direct gap of 6.48 eV.", "Some polarisation reaches 1 per μm at 7.06 eV, and at 7.38 eV all of them do, a spread of 0.32 eV. By axis, it is first reached at 7.06 eV across c and 7.38 eV along c.", "Up to 13 eV, the mean ε₂, smoothed by 0.1 eV, has peaks of 1.2 at 9.3 eV, 0.99 at 10.8 eV and 1.5 at 12.4 eV."]}, "run_times": {"this_property": ["HSE06 single point with band energies (15 atoms, 18 k-points, bands at 2 k-points): 10 s on 16 vCPUs (AMD EPYC).", "r²SCAN single point with independent-particle optics (15 atoms, 100 k-points, 119 bands, k·p interpolation between the k-points): 50 s on 4 vCPUs (Intel Xeon).", "r²SCAN single point with independent-particle optics (15 atoms, 100 k-points, 1 k-point for the optics, 31 empty bands): 15 s on 4 vCPUs (Intel Xeon).", "Together these used 7.0 vCPU-minutes."]}}